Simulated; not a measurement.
{"formula": "RuRhPt2", "space_group": "Cm", "property": "plasma frequency and Fermi velocity", "method": {"name": "r²SCAN", "program": "The DFT code and BoltzTraP2 26.3.1", "known_error": "In our tests on 28 metals, its plasma frequencies missed the measured ones by 13% in the median and were mostly too high, most of all in the magnets Fe and FeSn, at 1.7 and 2.6 times the measured."}, "notes": ["BoltzTraP2 interpolated the bands from 2577 irreducible k-points. The sums over the Fermi surface are at 300 K, without spin–orbit coupling. The plasma frequency is Drude's, unscreened. All electrons are taken to have one mean free path λ, which isn't calculated. Correlations that make electrons heavier are left out."], "values": {"plasma_frequency_eV": 6.34, "rms_fermi_velocity_1e5_m_per_s": 4.61, "resistivity_times_mean_free_path_1e-16_ohm_m2": 6.03, "lowest_plasma_frequency_eV": 4.03, "highest_plasma_frequency_eV": 7.36, "resistivity_times_mean_free_path_along_best_axis_1e-16_ohm_m2": 4.41, "resistivity_times_mean_free_path_along_worst_axis_1e-16_ohm_m2": 13.5}, "structure": {"cell": {"a": 9.065, "b": 2.725, "c": 4.741, "beta": 99.83}, "sites": [["Ru", "2a", 0, 0, 0], ["Rh", "2a", 0.2579, 0, 0.7654], ["Pt", "2a", 0.5047, 0, 0.5087], ["Pt", "2a", 0.7494, 0, 0.2499]], "relaxed_in": "r²SCAN", "starting_structure": "a calculated one from the Alexandria database"}, "ground_state": {"method": "r²SCAN", "program": "dft", "energy_above_hull_meV_per_atom": 28, "magnetic_order": "none"}, "notes_on_the_results": {"notes": ["The plasma frequency is 7.36 eV along b, 7.08 along c and 4.03 normal to the bc plane, with a root mean square of 6.34. On their own k-mesh, these sums have 1.04 states per eV and atom at the Fermi level.", "The resistivity times λ is 4.41 × 10⁻¹⁶ Ω m² along b, 5.07 at 2° from c and 13.5 at 2° from the normal to the bc plane, with a harmonic mean of 6.03."]}, "run_times": {"this_property": ["r²SCAN single point with band energies, 3 runs (4 atoms, 784 k-points): from 31 s (bands at 320 k-points) to 33 s (bands at 338 k-points) on 4 vCPUs (Intel Xeon), summing to 96 s.", "r²SCAN single point with band energies, 3 runs (4 atoms, 784 k-points): from 18 s (bands at 914 k-points) to 26 s (bands at 1,288 k-points) on 16 vCPUs (Intel Xeon), summing to 67 s.", "BoltzTraP2, band interpolation and Boltzmann transport, 3 runs (4 atoms, 9 bands): from 7 s (338 irreducible k-points) to 39 s (2,577 irreducible k-points) on 4 vCPUs (AMD EPYC), summing to 57 s.", "Together these used 28 vCPU-minutes."]}}